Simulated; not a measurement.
{"formula": "CaGaAl", "space_group": "P6_3mc", "property": "orbital make-up of the electronic states", "method": {"name": "r²SCAN, with Löwdin's projections of the states", "program": "our DFT code", "known_error": "In our tests on 61 crystals, our DFT code and VASP agreed within 0.05 eV on a centre and 1 point on a share nine times in ten, but another choice of orbitals often changes a share by 10 to 60% of itself, and typically moves a centre by 0.1 eV, or by 0.3 for an early metal's d and 0.7 for a metal's p."}, "notes": ["Our DFT code projects the states on free atoms' orbitals, made orthogonal by Löwdin's method, and our own script averages over energy, so counts and shares are approximate.", "A shell's centre is the mean energy of the middle 80% of its filled states, over all its element's atoms, and its marks are the means around their 10% and 90% points. Its count includes its share of the bonds, so a formally empty shell has one too.", "Energies are from the Fermi level, and states are counted down to −17 eV. A shell may have gaps between its marks, so its centre is a mean and needn't be a level. Weight in a distant band can pull a mark far out, and the centre too.", "Densities of states are of both spins, and are converged to about 5%, except beside narrow peaks and in dips. Those at the Fermi level are averaged over about 0.1 eV, so beside a steep edge they take in its tail.", "The rest of the states lies in shells that aren't named, such as most elements' outer s, or in no orbital, as between the atoms. Most metals' empty p shells aren't projected on, so their neighbours' counts and shares take in part of that weight.", "The empty d shell of Ca is projected on for the shares, and not for the counts.", "The d shell of Ca is wide enough to take in part of the neighbours' states, so its weight at the Fermi level can be too high."], "structure": {"cell": {"a": 4.511, "c": 7.368}, "sites": [["Ca", "2a", 0, 0, 0], ["Ga", "2b", "1/3", "2/3", 0.1987], ["Al", "2b", "1/3", "2/3", 0.7846]], "relaxed_in": "r²SCAN", "starting_structure": "a calculated one from the Alexandria database"}, "values": {"filled_shells": {"Ga 4s": {"electrons_per_atom": 1.2, "centre_eV": -6.81, "lower_mark_eV": -8.4, "upper_mark_eV": -3.3}, "Ga 4p": {"electrons_per_atom": 2.7, "centre_eV": -2.59, "lower_mark_eV": -5.7, "upper_mark_eV": -1.0}, "Al 3p": {"electrons_per_atom": 2.4, "centre_eV": -2.8, "lower_mark_eV": -7.2, "upper_mark_eV": -1.0}}, "states_at_the_fermi_level_per_eV_per_atom": 0.11, "mean_states_per_eV_per_atom_in_ranges_from_the_fermi_level": {"−1.5 to 0 eV": 0.34, "−0.3 to 0 eV": 0.093, "0 to 0.3 eV": 0.12, "0 to 1.5 eV": 0.4}, "shares_at_the_fermi_level_percent": {"Ca 3d": 40, "Ga 4p": 23, "Al 3p": 20, "Ga 4s": 3, "the rest": 13}, "states_at_the_fermi_level_per_eV_per_atom_of_its_element": {"Ca 3d": 0.13, "Ga 4s": 0.011, "Ga 4p": 0.075, "Al 3p": 0.065}}, "ground_state": {"method": "r²SCAN", "program": "our DFT code", "energy_above_hull_meV_per_atom": 3, "magnetic_order": "none"}, "notes_on_the_results": {"notes": ["Within 1.5 eV of the Fermi level the density of states, per eV and atom and averaged over about 0.1 eV, is highest (0.70) at the lower end of that range. Within 1.5 eV of the Fermi level it is lowest (0.091) at −0.20 eV."]}, "run_times": {"this_property": ["Our DFT code, r²SCAN single point with density of states, 2 runs (6 atoms, 405 k-points, 2,601-point k-mesh for the density of states): 44 to 45 s each on 4 vCPUs (Intel Xeon).", "Of these, the runs added for the analysis of the shells (methods run: r²SCAN) used 2.9 vCPU-minutes.", "Of these, the runs added for the analysis of the Fermi level (methods run: r²SCAN) used 3.0 vCPU-minutes.", "A calculation may also rest on runs that weren't added for it."]}}